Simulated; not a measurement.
{"formula": "MgTe", "space_group": "F-43m", "property": "point defect", "of": {"defect": "F on Te's site"}, "method": {"name": "DD-RSH-CAM supercell at one k-point, with the atoms held where r²SCAN+rVV10 left them after a search in PBEsol, and corrected for its size", "program": "VASP 6.6.1, with our DFT code for the band gap and the permittivities, and pydefect 0.10.1 for the correction", "known_error": "Seventeen donors' levels were 0.19 eV from measured ones on average, but the six deeper than 0.1 eV were 0.4 off and the worst 1.7."}, "notes": ["Charges from +1 to −3 were calculated, in a supercell of 54 atoms whose images lie 13.7 Å apart. There, at one mean-value k-point, away from Γ, VASP relaxed 18 defect structures with PBEsol, and then, with r²SCAN+rVV10, the best at each charge that the defect held. A relaxation stops, often at its first step in the second functional, once it is predicted to gain under 4 meV more in the first or 8 meV in the second, and that gain is counted. One that runs out of steps may have up to 50 meV left. The size correction (after Kumagai and Oba) uses a static permittivity of 7.2.", "Only the nearest neighbours are listed, so longer bonds may be left out.", "The remaining notes are on the crystal's structure and ground state.", "The gap in r²SCAN+rVV10 is typically 20 to 30% too narrow, by our tests.", "With spin–orbit coupling a gap in r²SCAN+rVV10 is usually too narrow, so it needn't be nearer the real one than the gap without."], "values": {"host_band_gap_eV": 4.04, "stable_charges": [1, -1], "further_charges_may_be_stable": true, "transition_levels": [{"charges": "+1/-1", "above_valence_band_eV": 2.86, "below_conduction_band_eV": 1.18}]}, "structure": {"cell": {"a": 6.441}, "sites": [["Mg", "4a", 0, 0, 0], ["Te", "4c", 0.25, 0.25, 0.25]], "relaxed_in": "r²SCAN+rVV10", "starting_structure": "a calculated one from the Open Quantum Materials Database"}, "ground_state": {"method": "r²SCAN+rVV10", "program": "our DFT code", "energy_above_hull_meV_per_atom": 0, "magnetic_order": "none"}, "notes_on_the_results": {"notes": ["VASP then ran DD-RSH-CAM on five of the defect's structures and on the perfect cell, with the atoms held. Those are the states that were stable in r²SCAN or might become so, and the hybrid hasn't tested any other charge. The valence-band top is the perfect cell's highest level, moved by r²SCAN's step from its k-point to the true top, and the gap of 4.0 eV is DD-RSH-CAM's by our DFT code. These values leave out spin–orbit coupling, which narrows the ground state's gap by 0.26 eV. DD-RSH-CAM's share of exact exchange falls from 100% at short range to 20% at long range, which is the inverse of the crystal's electronic permittivity, and is half way between at 0.4 Å.", "As the Fermi level rises through the gap, the defect's charge goes from +1 to −1. (+1/−1) lies 2.86 eV above the valence-band top and 1.18 eV below the conduction-band bottom. It takes more than one electron at once, but there the charge 0 lies 0.07 eV higher, so near that a negative U isn't shown.", "Counting from the valence-band top, the study from r²SCAN+rVV10's energies, in HSE06's gap of 3.3 eV, has (+1/0) at 2.33 eV; (0/−1) at 2.39 eV. That puts (+1/0) 1.01 eV and (0/−1) 0.94 eV below HSE06's conduction-band bottom.", "At a charge of +1, it has 2 Mg at 1.93 Å, where Te had 4 Mg at 2.79 Å (of which 2 Mg are now 4.23 to 4.27 Å away), and lies 1.1 Å off the site, and 2 Mg atoms have moved 0.7 to 0.8 Å away from the defect's site. At a charge of −1, it has 2 Mg at 1.90 Å, where Te had 4 Mg at 2.79 Å (of which 2 Mg are now 3.44 to 3.59 Å away), and lies 1.6 Å off the site, and 3 Mg atoms have moved 0.6 to 0.7 Å towards the defect's site."]}, "run_times": {"this_property": ["Our DFT code, r²SCAN DFPT permittivity and Born charges with their ground state (2 atoms, 5×5×5 k-mesh, further k-points of its own for the field's response): 4 s on 4 vCPUs (Intel Xeon 6975P-C).", "Our DFT code, RPA@r²SCAN dielectric matrix at one q-point with its ground state (2 atoms, 2×2×2 k-mesh, 600 empty bands, 150 eV screening cutoff): 4 s on 4 vCPUs (AMD EPYC).", "Our DFT code, DD-RSH-CAM single point (2 atoms, 4×4×4 k-mesh): 5 s on 16 vCPUs (AMD EPYC).", "Our DFT code, r²SCAN single point, 2 runs (2 atoms): 3 s (5×5×5 k-mesh) and 4 s (8×8×8 k-mesh) on 4 vCPUs (Intel Xeon).", "Our DFT code, r²SCAN single point with band energies, 3 runs (2 atoms): from 3 s (5×5×5 k-mesh, bands at 11 k-points) to 6 s (7×7×7 k-mesh, bands at 4 k-points) on 4 vCPUs, summing to 13 s.", "Our DFT code, HSE06 single point (2 atoms, 4×4×4 k-mesh): 6 s on 16 vCPUs (AMD EPYC).", "Our DFT code, r²SCAN DFPT Γ-point phonons, permittivity and Born charges with their ground state (2 atoms, 5×5×5 k-mesh, further k-points of its own for the field's response): 11 s on 4 vCPUs (AMD EPYC).", "pydefect, finite-size charge corrections, 23 runs: 2 to 3 s each on 4 vCPUs, summing to 51 s.", "Its runs, timed or not, include those on the perfect crystal, and the semilocal search for the defect's structures."]}}